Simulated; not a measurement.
{"formula": "MgAu5Zn", "space_group": "P4/mmm", "property": "Bader charges", "method": {"name": "r²SCAN, with Bader's analysis of the density", "program": "our DFT code", "known_error": "In our tests on over 100 crystals, our DFT code's and VASP's mean charges of an element differed by 0.01 e in the median, and by about 0.3 e at most, in perchlorates, where our DFT code's match a calculation with all the electrons."}, "notes": ["Sites are numbered by element in the order of the structure's list, and are given only where an element's atoms differ by 0.05 e or more.", "A Bader charge is not an oxidation state: in a salt it's usually smaller, and in an alloy it also counts how the atoms share the space.", "Our own script averages the atoms' charges, and gives any maximum of the density on a bond between two like atoms of a non-metal or metalloid to those atoms.", "Electrons between the atoms, as in an electride, count as an atom's unless the density has a maximum there.", "The values leave out spin–orbit coupling."], "structure": {"cell": {"a": 4.097, "c": 7.422}, "sites": [["Mg", "1a", 0, 0, 0], ["Au", "1c", 0.5, 0.5, 0], ["Au", "4i", 0, 0.5, 0.2786], ["Zn", "1b", 0, 0, 0.5]], "relaxed_in": "r²SCAN", "starting_structure": "a calculated one from the Alexandria database"}, "values": {"mean_charges_e": {"Mg": 1.65, "Au": -0.45, "Zn": 0.61}, "charges_of_unlike_sites_e": {"Au1": -0.52, "Au2": -0.44}, "mean_basin_volumes_Å3": {"Mg": 5.6, "Au": 21.5, "Zn": 11.2}}, "ground_state": {"method": "r²SCAN", "program": "our DFT code", "energy_above_hull_meV_per_atom": 58, "magnetic_order": "none"}, "run_times": {"this_property": ["Our DFT code, r²SCAN single point with Bader charges (7 atoms, 720 k-points): 24 s on 4 vCPUs (Intel Xeon)."]}}